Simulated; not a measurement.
{"formula": "Mn3Al", "space_group": "Pmmm", "property": "optical response and colour of a metal", "method": {"name": "r²SCAN", "program": "dft", "known_error": "In our tests on 21 metals, its reflectance near 633 nm missed the measured one by 4 percentage points in the median, but by 19 to 28 in copper, TiN and AuAl₂, and in an earlier test by 38 in VN."}, "notes": ["The spectrum is that of independent particles, without local fields or spin–orbit coupling. The free electrons' damping isn't calculated, but taken as 0.1 eV. The transitions between bands are smeared by 0.1 eV, and their lifetimes, which would smooth peaks and dips, are left out.", "A reflectance is a flat surface's at normal incidence, and the colour is that of its mirror reflection in daylight. They and ε are means over polarisations. The film is free-standing and has that mean ε, and the sunlight is AM1.5G. The sphere is far smaller than the wavelength, and a value for a range is a mean over photon energy.", "These are the figures of the magnetic order that is given, and can change much with that order. The plasma energy and colour can be far off if the moments are false. Its magnetic order, with its orbitals, has less symmetry than the structure, and so adds to any difference between polarisations. Domains, or warmth, would average that part out.", "The lowest plasmon is taken as the first energy at which ε₁ rises through zero with an ε₂ under 2, or under 5 if that zero is sharp. The strongest peak of energy loss can lie far higher. Over 8 eV ε₁ often grazes zero, so the plasmon can be many eV wide, and another zero could have counted. Its energy hasn't been tested against measurement.", "The remaining notes are on the crystal's structure and ground state.", "r²SCAN can give a metal moments that are too large, or that the real one lacks, and can choose the wrong order.", "r²SCAN's large moments on Mn made several metals' volumes over 5% too large in our tests."], "caution": "The crystal's structure or ground state is in some doubt; see the notes after the results.", "values": {"unscreened_plasma_energy_of_free_electrons_eV": 2.63, "least_unscreened_plasma_energy_over_polarisations_eV": 1.41, "polarisation_of_plasmon_and_onset": "along b", "lowest_plasmon_eV": 15.84, "interband_onset_eV": null, "reflectance_percent": {"450 nm": 51, "550 nm": 54, "633 nm": 57, "650 nm": 58}, "permittivity_at_633_nm": {"ε1": -1.5, "ε2": 23}, "interband_ε2": {"0.5 eV": 56, "0.75 eV": 32, "1 eV": 40, "1.25 eV": 37, "1.5 eV": 35, "2 eV": 22, "3 eV": 16, "5 eV": 7.3}, "plasmonic_quality_−ε1/ε2_at_633_nm": 0.07, "colour_CIELAB": {"L*": 79, "a*": 1, "b*": 2, "C*": 2}, "sunlight_absorbed_by_an_opaque_piece_percent": 42, "daylight_through_a_10_nm_film_percent": 22, "width_of_hyperbolic_range_eV": 0.0, "absorption_of_a_small_sphere_in_water_um2_per_um3": {"400 to 700 nm": 14, "700 to 1350 nm": 3.7}, "mean_interband_ε2_from_800_to_2500_nm": 38}, "structure": {"cell": {"a": 3.004, "b": 3.228, "c": 5.736}, "sites": [["Mn", "1a", 0, 0, 0], ["Mn", "2t", 0.5, 0.5, 0.2425], ["Al", "1c", 0, 0, 0.5]], "relaxed_in": "r²SCAN", "starting_structure": "a calculated one from the Alexandria database"}, "ground_state": {"method": "r²SCAN", "program": "dft", "energy_above_hull_meV_per_atom": 43, "magnetic_order": "antiferromagnetic"}, "notes_on_the_results": {"notes": ["The free electrons' plasma energy is 2.63 eV (1.4 along a, 3.9 along b and 1.9 along c). The plasmon is given for light polarised along b, where the crystal conducts best. That polarisation's ε₁ first rises through zero at 0.71 eV, but with an ε₂ of 35 that is too damped to count as a plasmon. The lowest zero that is sharp, or has little loss, is the plasmon at 15.84 eV.", "Up to 8 eV, the mean ε₂ of the transitions between bands has local peaks of 55 at 0.5 eV and 41 at 1.1 eV. For light polarised along b, the ε₂ of the transitions between bands is already over 1 at 0.3 eV, the lowest energy that is looked at, so no onset is given. A clear window, in which it stays under 1 just above the plasmon, is looked for only where the plasmon lies under 5 eV.", "At 633 nm, by axis, ε is 1.5 + 23i along a, −2.2 + 23i along b and −3.9 + 22i along c. Depending on the polarisation, it reflects 55% along a, 58% along b and 59% along c, a contrast of 4 points.", "The absorption of a small sphere of it in water has no strong, clear peak between 0.5 and 5 eV, but rises to 69 μm² per μm³ by 5 eV. The sphere's plasmon needs ε₁ near −3.5 and a small ε₂.", "From 1.61 eV to 3.08 eV, ε₁ is negative for one polarisation and positive for another, and that is the widest of several such stretches. But to count as hyperbolic it has to be larger in size than ε₂ in both, and no such range is 0.05 eV wide. Within that stretch it comes nearest at 2.40 eV, where ε is 3.7 + 18i along a, −5.8 + 21i along b and 0.26 + 18i along c.", "The remaining notes are on the crystal's structure and ground state.", "The crystal lies 43 meV per atom above another structure of this formula, one from our own calculations in space group I4/mmm.", "In its magnetic order, a distortion shifts atoms by up to 0.09 Å, which is averaged out in the structure that is given."]}, "run_times": {"this_property": ["r²SCAN single point with independent-particle optics (8 atoms, 1,728 k-points, 432-point k-mesh for the optics, 115 bands, k·p interpolation between the k-points, spin-polarised): 72 s on 16 vCPUs (AMD EPYC)."]}}